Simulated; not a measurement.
{"formula": "CeAs2P3", "space_group": "P2_1/m", "property": "magnetic ground state among collinear orders", "method": {"name": "r²SCAN", "program": "dft", "known_error": "On compounds of Ce, Yb and the actinides in our tests, it told rightly whether a magnet has a net moment or is an antiferromagnet in 29 of 41, and gave moments to 30 of 43 that have no magnetic order. Its competing phases and elements may have used any of our builds. Put on one zero, their energies agreed within 0.13 meV per atom in nine of ten, but about one magnetic run in fifty ended in another state."}, "notes": ["The moments are spins alone, and a site's is that within a sphere whose radius is about 0.4 of its atom's shortest bond.", "r²SCAN leaves the 4f electron of trivalent Ce at the Fermi level, which can make an insulator a metal. A partly filled 4f shell has several states in r²SCAN, and a calculation can end in one that is up to 0.1 eV per atom above the lowest.", "r²SCAN can give a metal moments that are too large, or that the real one lacks, and can choose the wrong order.", "The moment on Ce is the spin alone, without the orbital moment, which opposes the spin and is usually larger."], "caution": "Some of these results are doubtful; see the notes after them.", "structure": {"cell": {"a": 4.926, "b": 9.784, "c": 5.708, "beta": 107.23}, "sites": [["Ce", "2e", 0.0704, 0.25, 0.3833], ["As", "4f", 0.275, 0.551, 0.379], ["P", "2e", 0.2795, 0.25, 0.9308], ["P", "4f", 0.3823, 0.5938, 0.0194]], "relaxed_in": "r²SCAN", "starting_structure": "a calculated one, made by putting other elements into a structure from the Materials Project or the Crystallography Open Database and relaxing it with the learned potential PET-OMat"}, "values": {"magnetic_order": "antiferromagnetic", "kind_of_order_is_decided_in_this_method": false, "net_moment_μB_per_formula_unit": 0.0, "site_moments_μB": {"Ce": [0.96, -0.96]}, "list_of_orders": [{"order": "spins opposed in all of the Ce–Ce pairs at 4.93 Å, half at 5.17 Å and none at 5.71 Å", "energy_meV_per_magnetic_atom": -2.9}, {"order": "the ground state's order (spins opposed in all of the Ce–Ce pairs at 4.93 Å, none at 5.17 Å and none at 5.71 Å)", "energy_meV_per_magnetic_atom": -2.8}, {"order": "spins opposed in all of the Ce–Ce pairs at 4.93 Å, all at 5.17 Å and none at 5.71 Å", "energy_meV_per_magnetic_atom": -1.8}, {"order": "spins opposed in none of the Ce–Ce pairs at 4.93 Å, half at 5.17 Å and none at 5.71 Å", "energy_meV_per_magnetic_atom": -1.8}, {"order": "parallel spins", "energy_meV_per_magnetic_atom": 0}]}, "ground_state": {"method": "r²SCAN", "program": "dft", "energy_above_hull_meV_per_atom": 12}, "notes_on_the_results": {"notes": ["By their coarse meshes of k-points, the list's energies can be several meV off.", "The magnetic order is undecided, since the lowest states are too close to rank with confidence. One of them has a net moment of 1.0 μB per formula unit, and the values are for another. Spins are opposed in all of the Ce–Ce pairs at 4.93 Å and in none at 5.17 Å. The spins form (1 0 −2) layers 1.1 to 1.7 Å apart, two up and two down.", "This is the lowest state found from 13 collinear starts. The list's distances and energies, per Ce, are from rougher runs with fewer k-points, on the structure relaxed from parallel spins. With the full k-points, and relaxed only where that promised a gain, this state lies 2.2 meV per Ce below parallel spins. Relaxing this order promised next to no gain, so its structure is the one to which the parallel start relaxed. The order that is lowest in the list ends 0.3 meV per Ce above this one. The list leaves out further states, from −1.3 up.", "The ground state's bands, in r²SCAN, touch or overlap only slightly, and that functional can close a real gap."]}}